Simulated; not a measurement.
{"formula": "Rb2Th(AsO4)2", "space_group": "P2_1/c", "property": "effective masses", "method": {"name": "r²SCAN without spin–orbit coupling or phonons, as the bare bands' conductivity masses, averaged over each edge's carriers at 300 K", "program": "The DFT code and BoltzTraP2 26.3.1"}, "notes": ["A carrier's mass is the harmonic mean over directions.", "The distance to the next band is the least at one k-point, among the states within 0.1 eV of the edge.", "A density-of-states mass gives the effective density of states at 300 K, and can lie under the conductivity mass where a band isn't parabolic.", "In reality an actinide's 5f bands are much changed by spin–orbit coupling and by correlation, which are left out, so the figures for any edge that is made of them are only a rough guide.", "Coordinates of k are in the reciprocal axes of the conventional cell.", "The remaining notes are on the crystal's structure and ground state.", "The gap in r²SCAN is typically 20 to 30% too narrow, by our tests."], "caution": "Some of these results are doubtful; see the notes after them.", "values": {"electron_mass_mₑ": 0.56, "electron_masses_by_direction_mₑ": {"along b": 0.54, "at 3° from c": 0.55, "at 3° from the normal to the bc plane": 0.6}, "electron_density_of_states_mass_mₑ": 0.54, "effective_density_of_conduction_states_at_300_K_per_cm3": 1e+19, "conduction_bottom_at": "Γ", "distance_to_the_next_conduction_band_eV": 0.59, "hole_mass_mₑ": 23, "hole_masses_by_direction_mₑ": {"at 6° from c": 16, "along b": 24, "at 6° from the normal to the bc plane": 34}, "hole_density_of_states_mass_mₑ": 18, "effective_density_of_valence_states_at_300_K_per_cm3": 1.9e+21, "valence_top_at": "near k = (0.18, 0.05, 0.06)", "distance_to_the_next_valence_band_eV": 0.0}, "structure": {"cell": {"a": 8.052, "b": 11.46, "c": 10.131, "beta": 116.78}, "sites": [["Rb", "4e", 0.1486, 0.1259, 0.0486], ["Rb", "4e", 0.3347, 0.1144, 0.4568], ["Th", "4e", 0.2562, 0.6388, 0.2781], ["As", "4e", 0.0651, 0.6383, 0.8519], ["As", "4e", 0.4626, 0.6325, 0.6336], ["O", "4e", 0.0357, 0.0153, 0.7404], ["O", "4e", 0.0346, 0.2408, 0.2497], ["O", "4e", 0.0654, 0.6423, 0.019], ["O", "4e", 0.2367, 0.6066, 0.5153], ["O", "4e", 0.2829, 0.652, 0.8684], ["O", "4e", 0.4319, 0.02, 0.7494], ["O", "4e", 0.4515, 0.1453, 0.9907], ["O", "4e", 0.488, 0.7422, 0.2287]], "relaxed_in": "r²SCAN", "starting_structure": "a measured one from the Crystallography Open Database"}, "ground_state": {"method": "r²SCAN", "program": "dft", "energy_above_hull_meV_per_atom": 0, "magnetic_order": "none"}, "notes_on_the_results": {"on_the_method": {"known_error": "We have no test on bands as narrow as its holes', whose masses depend strongly on the functional, and whose real carriers often hop as small polarons."}}, "run_times": {"this_property": ["r²SCAN single point with band energies, 6 runs (52 atoms, 12 k-points): from 11 s (bands at 1 k-point) to 4.2 min (bands at 320 k-points) on 16 vCPUs (AMD EPYC), summing to 11 min.", "BoltzTraP2, band interpolation and Boltzmann transport (52 atoms, 21 bands, 354 irreducible k-points): 4 s on 4 vCPUs (Intel Xeon).", "Together these used 2.9 vCPU-hours."]}}